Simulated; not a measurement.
{"material": "amorphous Si₄₅Al₃₂P₂₃ oxide", "nominal_atomic_percent": {"Al": 10.83, "O": 66.16, "P": 7.78, "Si": 15.23}, "how_its_cells_were_made": "The learned potential PET-MAD-S 1.6 cooled 6 melts of about 98 atoms (starting temperature 4000 to 4500 K) at 89 to 99 K/ps, with its pressure corrected to DFT's, to 45% of their starting temperature, and then to 300 K in a few ps. VASP, in r²SCAN+rVV10 without spin, then relaxed each glass's atoms and volume at 0 K. Springs kept the hot anions from pairing. So fast a quench leaves more disorder than a real glass has, and the composition may really crystallise or unmix.", "cell": "Number 6 of 6. One cell's values scatter about the glass's.", "atoms_in_the_cell": {"Al": 11, "O": 64, "P": 7, "Si": 15}, "structure": {"method": "A learned potential's quench, last relaxed in r²SCAN+rVV10 by our DFT code.", "cubic_cell_side_angstrom": 11.231, "positions_angstrom": {"Al": [[3.62, 2.96, 0.25], [10.49, 10.96, 4.56], [7.43, 6.0, 9.61], [0.68, 2.27, 8.04], [6.37, 0.47, 7.24], [3.45, 5.22, 3.98], [1.8, 11.03, 6.54], [0.09, 8.34, 0.36], [4.35, 0.11, 1.59], [4.5, 2.06, 3.43], [5.93, 7.85, 1.04]], "O": [[4.69, 8.24, 11.13], [3.75, 2.57, 9.76], [5.66, 0.25, 5.71], [0.84, 0.49, 5.12], [1.85, 0.29, 2.71], [7.32, 9.01, 1.15], [7.34, 4.72, 4.22], [6.73, 3.82, 1.77], [4.21, 6.77, 4.37], [8.38, 9.7, 10.17], [9.53, 3.09, 2.18], [3.65, 5.32, 7.66], [1.16, 9.51, 7.46], [0.93, 6.91, 0.84], [10.0, 0.53, 3.09], [4.73, 4.07, 3.48], [2.65, 4.59, 5.37], [5.57, 3.73, 8.4], [4.6, 0.03, 3.35], [10.66, 3.89, 0.07], [11.21, 1.61, 0.93], [5.25, 1.25, 8.33], [8.74, 8.45, 7.81], [2.12, 8.98, 3.36], [0.4, 2.22, 9.79], [9.59, 8.13, 0.44], [6.01, 6.3, 8.67], [9.4, 0.16, 5.82], [0.01, 4.82, 2.26], [4.99, 10.9, 0.02], [1.31, 3.83, 7.57], [10.28, 1.98, 7.37], [7.83, 1.49, 7.21], [8.88, 5.98, 8.67], [5.08, 9.05, 4.93], [4.69, 4.31, 0.39], [10.98, 9.31, 4.6], [1.93, 7.48, 8.33], [5.94, 5.33, 6.27], [0.43, 9.66, 1.44], [3.08, 10.05, 1.12], [0.52, 8.95, 10.03], [0.56, 2.41, 3.39], [0.34, 7.03, 3.4], [5.26, 8.29, 2.63], [10.8, 7.13, 7.1], [8.97, 5.42, 1.21], [3.65, 2.8, 7.2], [1.67, 0.93, 7.76], [6.64, 7.22, 4.47], [9.39, 11.03, 8.26], [6.04, 6.14, 1.36], [8.45, 6.37, 6.1], [7.41, 7.44, 10.63], [3.05, 9.68, 9.61], [1.63, 7.7, 5.58], [6.86, 10.25, 8.04], [6.24, 2.2, 3.74], [3.17, 10.59, 5.62], [6.99, 4.7, 10.7], [3.03, 2.0, 4.35], [1.86, 3.18, 0.39], [2.45, 5.55, 2.62], [4.1, 1.86, 1.6]], "P": [[9.99, 4.42, 1.46], [8.24, 8.58, 0.0], [5.25, 7.81, 4.06], [6.11, 4.77, 0.71], [0.49, 2.71, 11.19], [4.54, 2.57, 8.45], [9.24, 0.91, 7.15]], "Si": [[2.72, 4.19, 6.9], [6.36, 3.75, 3.38], [5.27, 5.26, 7.75], [10.59, 1.85, 2.46], [0.91, 8.28, 4.22], [4.59, 10.63, 4.91], [1.03, 6.13, 2.23], [9.21, 6.94, 7.44], [8.29, 9.81, 8.53], [1.78, 10.0, 2.15], [1.01, 7.81, 7.04], [1.65, 1.34, 3.94], [7.13, 5.89, 5.33], [4.01, 9.65, 10.93], [1.73, 8.96, 9.03]]}}, "density": {"method": "The volume that VASP's r²SCAN+rVV10 gave after the learned potential's quench.", "known_error": "It was 4% from the measured density (root mean square) in 45 oxide glasses and dense films.", "g_per_cm3": 2.3}, "thermal_conductivity": {"method": "Calculated by the harmonic theory of Allen and Feldman, in r²SCAN+rVV10 without spin, by our plane-wave PAW DFT code. That relaxed the cell's atoms again at its volume, to 0.003 eV/Å, and found its force constants by perturbation theory, at 500 eV and Γ. They were interpolated to 4×4×4 wavevectors, with the long-ranged forces of the Born charges. A mode's diffusivity sums its couplings to the others by the heat flux, and we gave that sum's delta function a Gaussian's standard deviation of 1.6 meV, which is four spacings of the lower half of the modes. The modes have Bose–Einstein statistics, and the structure is frozen at every temperature. Anharmonicity, the long free paths of sound waves, any electrons' heat and a film's interfaces are left out.", "known_error": "It usually reads low, and it failed its check on films. For about 55 bulk oxide glasses at room temperature, it gave a median 0.8 of the measured value, and 0.65 to 1.1 for eight in ten. About a quarter of those were measured as diffusivities, which we multiplied by our own heat capacities. For 19 oxide and nitride films the median was 0.8 too, but that range was 0.5 to 1.6, and it predicted the changes between one laboratory's films no better than assuming none. In–Zn and In–Ga–Zn oxides read 0.45 to 0.75, and no oxide of Hf or Zr could be checked. Other temperatures are nearly unchecked, and the cold values can be much lower still, as Si₃N₄'s was at 100 K.", "at_300_k_w_per_m_k": 0.764, "along_x_y_and_z_at_300_k_w_per_m_k": [0.66, 0.717, 0.915], "by_temperature_w_per_m_k": {"100 K": 0.39, "150 K": 0.534, "200 K": 0.635, "250 K": 0.709, "300 K": 0.764, "400 K": 0.841, "500 K": 0.889, "600 K": 0.921}}, "dielectric_response": {"method": "Perturbation theory in r²SCAN+rVV10 by our DFT code, on a shifted 2×2×2 mesh, with the ions' part from the harmonic modes at Γ. One soft mode can dominate that part in a cell.", "known_error": "These weren't themselves checked against measurements. In 356 oxide cells both constants were a median 2% above those of a method in VASP, whose static constant erred by about 25% against measured oxides. That one was 1.6 to 1.8 times too high for five of nine films with much La or Zr, and only 0.4 to 0.6 of the four highest measured constants, those of Nb₂O₅, SrTa₂O₆, LaLuO₃ and a bismuth borate.", "electronic_dielectric_constant": 2.19, "static_dielectric_constant": 4.29, "mean_born_charges_e": {"Al": 2.71, "O": -1.56, "P": 3.45, "Si": 3.08}}, "run_times": ["r²SCAN+rVV10 relaxation, perturbation theory with a field and Allen–Feldman sums in our DFT code (97 atoms): 500 s on 16 vCPUs (AMD EPYC)."]}